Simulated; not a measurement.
{"title": "H₂O breaking the Si–O back bond of (*NH)(*O)Si(OH)₂, on amorphous Si₂N₂O with 1.7 NH₂, 3.4 OH and 3.4 NH per nm² (after 1 H₂O), at site 1", "sort": "cleavage of a back bond", "process": "chemical etching, by neutral molecules or atoms in a vacuum, with no ions, light or solvent", "equation": "(*NH)(*O)Si(OH)₂ + H₂O(g) → (*NH)Si(OH)₃ + *OH", "notation": "A star marks an atom that is bound to the rest of the solid, a dot a dangling bond, and (g) one molecule or atom in the gas.", "surface": "amorphous Si₂N₂O with 1.7 NH₂, 3.4 OH and 3.4 NH per nm². The surface had already been through (*NH)₂(*O)Si(OH) + H₂O(g) → (*NH)(*O)Si(OH)₂ + *NH₂. Each earlier step gave the lowest such product that a search found, whatever its barrier. The values are those of this slab's site 1 alone, and a glass's other sites can differ widely, even with the same formula.", "molecules": ["H₂O, water"], "series": [{"series": "A molecule breaks one of a surface atom's bonds (the etchant: H₂O; the surface: amorphous Si₂N₂O with 1.7 NH₂, 3.4 OH and 3.4 NH per nm²; the site: 1; the bond: to *O (a back bond); the atom's end groups: (OH)₂; the atom's bonds to the solid: 2; the earlier steps: 1 × H₂O)", "what_changes": "the proton's relay", "here": "none"}, {"series": "A molecule breaks one of a surface atom's bonds (the etchant: H₂O; the proton's relay: none; the surface: amorphous Si₂N₂O with 1.7 NH₂, 3.4 OH and 3.4 NH per nm²; the site: 1; the atom's end groups: (OH)₂; the atom's bonds to the solid: 2; the earlier steps: 1 × H₂O; the kind of bond: one to the solid)", "what_changes": "the bond", "here": "to *O (a back bond)"}, {"series": "A molecule breaks one of a surface atom's bonds (the etchant: H₂O; the proton's relay: none; the atom's end groups: (OH)₂; the atom's bonds to the solid: 2; the earlier steps: 1 × H₂O; the kind of bond: one to the solid)", "what_changes": "the surface and its site, and where an atom has unlike bonds the one that breaks", "here": "amorphous Si₂N₂O with 1.7 NH₂, 3.4 OH and 3.4 NH per nm²; site 1; (*NH)(*O)Si(OH)₂; bond to *O (a back bond)"}, {"series": "A molecule breaks one of a surface atom's bonds (the etchant: H₂O; the proton's relay: none; the surface: amorphous Si₂N₂O with 1.7 NH₂, 3.4 OH and 3.4 NH per nm²; the site: 1; the atom's end groups at first: (OH); the kind of bond: one to the solid; the earlier steps' gas: H₂O)", "what_changes": "the number of earlier steps on that atom, and where an atom has unlike bonds the one that breaks", "here": "1, (*NH)(*O)Si(OH)₂, bond to *O (a back bond)"}], "method": {"slab": "The slab was cut from a glass that learned NEP potentials quenched from the melt, and that r²SCAN+rVV10 relaxed to zero stress. Its lower part is held, and the cut bonds there are capped with H. The learned PET-MAD-S 1.6 annealed both the glass and the slab's top, and r²SCAN+rVV10 then chose among several forms. For this record DFT relaxed all but the 43 held atoms of the slab's 118 (Si₃₅N₃₈H₂₆O₁₉), in a periodic cell of 10.92 by 10.79 Å at 90° (1.18 nm²) that is 25 Å high. The cell's sides and the held atoms' places were set beforehand, with our DFT code, another plane-wave PAW code.", "dft": "Plane-wave PAW DFT in VASP 6.6.1, with a cutoff of 500 eV, the Γ point alone, Gaussian smearing of 0.01 eV and a dipole correction. Each gas is one molecule in a box, at the same cutoff. The PAW datasets are VASP's H_GW, N_GW_new, O_GW_new and Si, whose projectors are applied in real space on slabs. Structures were converged on r²SCAN+rVV10's own forces, to 0.03 eV/Å unless a doubt says otherwise, by our optimiser, in which a learned potential only chooses the next point. Each energy is then a single point from a fresh start, with its total moment held at a whole number. Where a closed shell on a slab had orbitals that polarise easily, or a narrow gap, a start with opposed moments was tried too, and a triplet if that won, if the gap was narrow or, in r²SCAN+rVV10, if one atom had filled and empty levels close together. A molecule with a small gap was tried at other total moments. Other methods began from r²SCAN+rVV10's moments, and on a slab kept an open shell's total. The lowest state is given, and that search can miss a lower one. The values in HSE06-D3(BJ), rev-vdW-DF2 and RPBE are such single points on r²SCAN+rVV10's structures, and not those methods' own minima or saddles. RPBE has no dispersion term, so can put a state that dispersion binds, as it does a large adsorbed molecule, far too high. Short launches in RPBE start each run, seed its spins, and print the charges of r²SCAN+rVV10's orbitals, which they then hold still. Their energies and forces, of which VASP can warn, aren't used. HSE06's exact exchange is on VASP's coarser grid (PRECFOCK = Fast), which by an estimate puts about 1% of such cases off by 0.02 to 0.05 eV, or over 10% of a small value.", "search": "Paths were searched with the potential PET-MAD (PET-MAD-S 1.6, learned from r²SCAN without spin), with D3(BJ) added. From 1 choice of reacting atoms it relaxed 212 poses with the bonds half made, tried to climb from 34 of them to saddles, and drove the bonds from 16 other starts, and found 43 paths, repeats included. 5 of the lowest paths were then tried in DFT. Each saddle has a negative curvature in DFT, and was followed down on both sides. A lower path, or another reaction altogether, may exist. Any barrier between the gas and the path's start wasn't searched for in DFT. Beside those counts, a second search from 40 new starts, with another learned potential, offered DFT one further path. The lowest product was also sought by a second search, from new starts. DFT also relaxed an adsorbed form that an earlier search had met on this surface, for this step or another. That gave the adsorbed complex. ", "zero_point_terms": "They are harmonic, from the vibrations of 15 atoms at and around the reacting bonds, with all the others held. DFT's are from central differences of 0.03 Å, which soften the turning of an X–H, so that a free H₂'s or HF's reads up to about 200i cm⁻¹. "}, "known_errors": ["Where 17 saddles from the same search were set against experiments, mostly for small molecules on silicon and metals, r²SCAN+rVV10's energy from the gas was off by 0.38 eV on average (70% of their mean size), and too low in 16. Against seven measured activation energies of eliminations from silanes, halodisilanes and germanes in the gas, r²SCAN+rVV10 with zero-point terms was off by 0.18 eV on average (8%), and missed our mark on the changes between like reactions (0.28 eV off, or about 100% of their mean size). On those molecules ωB97M-V (7%) and CCSD(T) (5%) met our marks. The highest step of one atom's removal didn't predict the measured activation energies of eight whole etches of Si and SiO₂, and missed our mark. Three of those, all by halogens or their atoms, had a stage for which no path to a stable product was found, and the other five were off by 0.8 eV on average (about 80%). These checks, and any counts of repeated searches, are from calculations in our DFT code, another code. The quickest 26 of 28 steps that were searched afresh in both codes had the same sort of outcome, though in one a search found only a part of the path. Their r²SCAN+rVV10 barriers and other energies differed by a mean 0.018 eV (under 2%), and by at most 0.05 eV but for two reaction energies (0.13 and 0.28 eV), whose searches probably found different products. The other 2 weren't compared.", "In a random 44 steps with a whole barrier, a harder search from another seed moved that by a mean 0.04 eV (3%), and lowered no highest saddle by over 0.05 eV, but in two it found only a barrier 0.3 or 0.5 eV (5 or 48%) higher. Of eight with a partial or stray path, it lowered one by 1.05 eV (75% of those barriers' mean). Of 11 with no barrier, it gave a saddle in one. ", "Energies are electronic ones, extrapolated to no smearing, with no zero-point, thermal or entropy terms and no spin–orbit coupling. They hold for this slab and coverage, and the slab's size wasn't varied for this case.", "A surface that earlier steps prepared may not be in its lowest form. "], "doubts": ["This is one patch of 1.2 nm² of one glass, whose sites differ from each other and from other patches'. Its top has tetrahedra that share an edge, which may be unusually reactive."], "reacting_bonds": {"mechanism_searched": "The reacting Si atom gains OH, and the O atom from which it parts gains H.", "site_and_mechanism": "directly", "bonds_to_form": ["Si82–O119", "O69–H120"], "bonds_to_break": ["O119–H120", "Si82–O69"]}, "outcome": "Two saddles were found on the path. On the way other bonds change, and later change back (in intermediate 1, N81–H118 and O116–H120 formed, and O116–H118 parted). A proton is held on the way by the surface's own N and O, so the surface helps this path as a base or a relay would. The proton goes by way of an OH on the reacting atom itself, while a neighbouring NH₂ holds that OH's own proton. ", "values": [{"quantity": "barrier", "definition": "The energy of saddle 2 less that of the adsorbed complex. It's the path's largest rise from a minimum to a later saddle. The path itself starts 0.11 eV above the latter, and no barrier between those two was calculated.", "eV": {"r²SCAN+rVV10": 1.67, "HSE06-D3(BJ)": 1.75, "rev-vdW-DF2": 1.61, "RPBE": 1.51}, "agreement": "The slab's 3 methods with dispersion span 0.14 eV, or 8% of r²SCAN+rVV10's value.", "zero_point_term_to_add_eV": {"r²SCAN+rVV10": -0.03}}, {"quantity": "saddle's energy from the gas", "definition": "The energy of saddle 2 less that of the reactants apart. It's negative where the saddle lies below the gas's level.", "eV": {"r²SCAN+rVV10": 0.91, "HSE06-D3(BJ)": 1.02, "rev-vdW-DF2": 0.88, "RPBE": 1.08}, "agreement": "The slab's 3 methods with dispersion agree on the sign, and span 0.14 eV, or 15% of r²SCAN+rVV10's value. RPBE, without dispersion, has the same sign as r²SCAN+rVV10.", "zero_point_term_to_add_eV": {"r²SCAN+rVV10": 0.06}}, {"quantity": "reverse barrier", "definition": "The energy of saddle 2 less that of the path's end. It's the largest such rise on the way back from the path's end.", "eV": {"r²SCAN+rVV10": 0.69, "HSE06-D3(BJ)": 0.66, "rev-vdW-DF2": 0.6, "RPBE": 0.48}, "agreement": "The slab's 3 methods with dispersion span 0.09 eV, or 13% of r²SCAN+rVV10's value.", "zero_point_term_to_add_eV": {"r²SCAN+rVV10": 0.03}}, {"quantity": "adsorption energy", "definition": "The energy of the adsorbed complex less that of the reactants apart. It's negative where the gas binds, before it reacts. Only places near the reacting sites were searched.", "eV": {"r²SCAN+rVV10": -0.75, "HSE06-D3(BJ)": -0.73, "rev-vdW-DF2": -0.73, "RPBE": -0.43}, "agreement": "The slab's 3 methods with dispersion agree on the sign, and span 0.02 eV, or 3% of r²SCAN+rVV10's value. RPBE, without dispersion, has the same sign as r²SCAN+rVV10.", "zero_point_term_to_add_eV": {"r²SCAN+rVV10": 0.09}}, {"quantity": "reaction energy", "definition": "The energy of the path's end less that of the reactants apart. It's negative where the step releases energy. The product is the minimum in which this path ends, and may not be the lowest.", "eV": {"r²SCAN+rVV10": 0.23, "HSE06-D3(BJ)": 0.37, "rev-vdW-DF2": 0.28, "RPBE": 0.59}, "agreement": "The slab's 3 methods with dispersion agree on the sign, and span 0.14 eV, or 61% of r²SCAN+rVV10's value. RPBE, without dispersion, has the same sign as r²SCAN+rVV10.", "zero_point_term_to_add_eV": {"r²SCAN+rVV10": 0.04}}, {"quantity": "reaction energy to the lowest product found", "definition": "The same equation's energy, to the lowest product of a separate search over sites and conformers, which a learned potential proposed and DFT relaxed. No path to that product is given. This case's series take this value. Its route or site: directly. In it O69 is bonded to H120 and Si64; Si82 is bonded to O119, O111, O116 and N85; O119 is bonded to H121 and Si82; H120 is bonded to O69.", "eV": {"r²SCAN+rVV10": -0.21, "HSE06-D3(BJ)": -0.16, "rev-vdW-DF2": -0.22, "RPBE": -0.25}, "agreement": "The slab's 3 methods with dispersion agree on the sign, and span 0.06 eV, or 29% of r²SCAN+rVV10's value. RPBE, without dispersion, has the same sign as r²SCAN+rVV10."}], "rate_constants": {"about": "log₁₀ of rates in s⁻¹ over one saddle at one site, by harmonic transition-state theory. Each takes its method's energies, and r²SCAN+rVV10's quantum vibrations of the atoms that the zero-point terms cover, with those under 50 cm⁻¹ raised to that. The spread is that of the methods with dispersion. It isn't the whole error, since tunnelling, other paths, anharmonic motion and the other atoms' entropy are left out. None is given where a barrier is too low for the theory, or from a molecule that the method binds by under 3kT. They haven't been checked against measurements, and aren't rates of growth or etching.", "tables": [{"of": "From the gas over saddle 2. It's for a free site and an ideal gas at 1 Torr, and holds while adsorbed molecules mostly desorb again. None is given where they would mostly fill the site.", "rates": [{"celsius": 250, "log10_per_second": {"r²SCAN+rVV10": -6.2, "HSE06-D3(BJ)": -7.2, "rev-vdW-DF2": -5.8, "RPBE": -7.7}, "spread_in_decades": 1.4}, {"celsius": 600, "log10_per_second": {"r²SCAN+rVV10": -2.2, "HSE06-D3(BJ)": -2.8, "rev-vdW-DF2": -2.0, "RPBE": -3.1}, "spread_in_decades": 0.8}]}, {"of": "From the adsorbed complex over saddle 2. The molecule can desorb instead, so this doesn't rank gases by how readily they react.", "rates": [{"celsius": 25, "log10_per_second": {"r²SCAN+rVV10": -14.6, "HSE06-D3(BJ)": -16.0, "rev-vdW-DF2": -13.6, "RPBE": -11.9}, "spread_in_decades": 2.4}, {"celsius": 250, "log10_per_second": {"r²SCAN+rVV10": -2.4, "HSE06-D3(BJ)": -3.2, "rev-vdW-DF2": -1.8, "RPBE": -0.9}, "spread_in_decades": 1.4}, {"celsius": 600, "log10_per_second": {"r²SCAN+rVV10": 4.1, "HSE06-D3(BJ)": 3.6, "rev-vdW-DF2": 4.4, "RPBE": 5.0}, "spread_in_decades": 0.8}]}, {"of": "Backwards from the path's end over saddle 2.", "rates": [{"celsius": 25, "log10_per_second": {"r²SCAN+rVV10": 0.5, "HSE06-D3(BJ)": 1.0, "rev-vdW-DF2": 1.9, "RPBE": 3.9}, "spread_in_decades": 1.4}, {"celsius": 250, "log10_per_second": {"r²SCAN+rVV10": 5.7, "HSE06-D3(BJ)": 6.0, "rev-vdW-DF2": 6.5, "RPBE": 7.7}, "spread_in_decades": 0.8}, {"celsius": 600, "log10_per_second": {"r²SCAN+rVV10": 8.5, "HSE06-D3(BJ)": 8.6, "rev-vdW-DF2": 9.0, "RPBE": 9.6}, "spread_in_decades": 0.5}]}]}, "notes": ["Where two minima follow each other on the path, the saddle between them wasn't located. They can differ in conformation or in bonding.", "No saddle was located between intermediate 1 and intermediate 2. But a chain of 11 DFT points joins them, in steps of at most 0.45 Å for an atom and 0.15 Å for a bond, and in r²SCAN+rVV10 its top lies at +0.28 eV, against +0.91 eV for saddle 2."], "states": {"about": "All of these are r²SCAN+rVV10's, unless a key names another method. An atom's number is its place in the cell, and a bonded neighbour is any atom within about 1.3 times the sum of the covalent radii, which at a saddle can be a mere contact. Energies count from the surface before the step, with any arriving gas far away. An imaginary wavenumber is from DFT's curvature along a direction that the optimiser's model gave, so its size is roughly a lower limit. Stiff vibrations are the harmonic ones above 1300 cm⁻¹, of the atoms around the reacting bonds alone. A slab's gap and edges are those of the whole thin slab at its k-points, surface states and underside included, so they aren't the material's own. Where a molecule has no bound empty level, its LUMO is a state of its box. The dipole is the whole cell's, and is positive where its positive end is on top. Bader's charges are from VASP's smooth valence density, in basins that critic2 found, and in tests lay up to 0.23 e from those of our DFT code (about 6% of Si's, and 10% of H's). ", "in_order": [{"state": "the surface before the step", "is": "a minimum", "lengths_Å": {"Si82–O69": 1.66}, "stiff_vibrations_per_cm": [1542, 3103, 3447, 3509, 3547, 3588], "bonded_neighbours_Å": {"O69": "Si64 1.61, Si82 1.66", "Si82": "O116 1.62, O111 1.63, O69 1.66, N85 1.71"}, "bader_charges_e": {"O69": -1.64, "Si82": 3.2}, "gap_eV": {"r²SCAN+rVV10": 4.4, "HSE06-D3(BJ)": 5.05}, "band_edges_from_the_vacuum_eV": {"r²SCAN+rVV10": {"highest_filled": -5.32, "lowest_empty": -0.92}, "HSE06-D3(BJ)": {"highest_filled": -5.99, "lowest_empty": -0.93}}, "dipole_e_Å": 0.06, "angles_deg": {"Si82–O69–Si64": 120}}, {"state": "the arriving gas", "is": "a molecule of H₂O", "lengths_Å": {"O119–H120": 0.96}, "stiff_vibrations_per_cm": [1629, 3778, 3882], "bonded_neighbours_Å": {"O119": "H120 0.96, H121 0.96", "H120": "O119 0.96"}, "bader_charges_e": {"O119": -1.25, "H120": 0.62}, "homo_lumo_gap_eV": {"r²SCAN+rVV10": 7.19, "HSE06-D3(BJ)": 7.95}}, {"state": "the adsorbed complex", "is": "a minimum off the path, the lowest that was found with the gas whole, which may lie at another site", "energy_eV": -0.75, "lengths_Å": {"O119–H120": 0.96, "O119–H110": 1.75, "H121–O116": 1.76}, "bonded_neighbours_Å": {"H110": "O109 0.99", "O116": "H118 1.03, Si82 1.63", "O119": "H120 0.96, H121 0.98", "H120": "O119 0.96", "H121": "O119 0.98"}, "bader_charges_e": {"H110": 0.67, "O116": -1.51, "O119": -1.3, "H120": 0.63, "H121": 0.67, "sum over the atoms from the gas": 0.0}, "gap_eV": {"r²SCAN+rVV10": 4.4, "HSE06-D3(BJ)": 5.06}, "dipole_e_Å": 0.09}, {"state": "the path's start", "is": "a minimum", "energy_eV": -0.65, "lengths_Å": {"Si82–O119": 4.02, "O69–H120": 4.08, "O119–H120": 0.98, "Si82–O69": 1.65}}, {"state": "saddle 1", "is": "a saddle", "energy_eV": 0.61, "lengths_Å": {"Si82–O119": 2.32, "O69–H120": 3.39, "O119–H120": 1.56, "Si82–O69": 1.68}, "angles_deg": {"H120–O119–Si82": 59, "O69–Si82–O119": 171, "O119–H120–O69": 101, "Si82–O69–H120": 26}, "imaginary_wavenumber_per_cm": 227, "bonded_neighbours_Å": {"O69": "Si64 1.61, Si82 1.68", "Si82": "O111 1.64, O116 1.66, O69 1.68, N85 1.71", "O119": "H121 0.96", "H120": "O116 1.03"}, "bader_charges_e": {"O69": -1.63, "Si82": 3.19, "O119": -1.35, "H120": 0.68, "sum over the atoms from the gas": -0.11}, "gap_eV": {"r²SCAN+rVV10": 4.45, "HSE06-D3(BJ)": 5.25}, "dipole_e_Å": -0.2, "other_bonds_since_the_reactants": "N81–H118 and O116–H120 formed, and O116–H118 parted"}, {"state": "intermediate 1", "is": "a minimum", "energy_eV": 0.22, "lengths_Å": {"Si82–O119": 1.78, "O69–H120": 3.33, "O119–H120": 2.23, "Si82–O69": 1.78}, "other_bonds_since_the_reactants": "N81–H118 and O116–H120 formed, and O116–H118 parted"}, {"state": "intermediate 2", "is": "a minimum", "energy_eV": 0.2, "lengths_Å": {"Si82–O119": 1.76, "O69–H120": 2.7, "O119–H120": 3.11, "Si82–O69": 1.83}, "other_bonds_since_the_reactants": "N81–H118 and O116–H120 formed, and O116–H118 parted"}, {"state": "saddle 2", "is": "a saddle", "energy_eV": 0.91, "lengths_Å": {"Si82–O119": 1.65, "O69–H120": 1.8, "O119–H120": 3.47, "Si82–O69": 2.93}, "angles_deg": {"H120–O119–Si82": 24, "O69–Si82–O119": 168, "O119–H120–O69": 116, "Si82–O69–H120": 45}, "imaginary_wavenumber_per_cm": 238, "bonded_neighbours_Å": {"O69": "Si64 1.56", "Si82": "O116 1.63, O119 1.65, O111 1.65, N85 1.70", "O119": "H121 0.96, Si82 1.65", "H120": "O116 0.99"}, "bader_charges_e": {"O69": -1.56, "Si82": 3.2, "O119": -1.47, "H120": 0.67, "sum over the atoms from the gas": -0.15}, "gap_eV": {"r²SCAN+rVV10": 4.24, "HSE06-D3(BJ)": 4.86}, "dipole_e_Å": 0.24, "other_bonds_since_the_reactants": "N81–H118 and O116–H120 formed, and O116–H118 parted"}, {"state": "the path's end", "is": "a minimum", "energy_eV": 0.23, "lengths_Å": {"Si82–O119": 1.65, "O69–H120": 0.97, "O119–H120": 5.3, "Si82–O69": 2.98}, "bonded_neighbours_Å": {"O69": "H120 0.97, Si64 1.63", "Si82": "O116 1.61, O111 1.64, O119 1.65, N85 1.72", "O119": "H121 0.96, Si82 1.65", "H120": "O69 0.97"}, "bader_charges_e": {"O69": -1.47, "Si82": 3.2, "O119": -1.45, "H120": 0.66, "sum over the atoms from the gas": -0.17}, "gap_eV": {"r²SCAN+rVV10": 4.42, "HSE06-D3(BJ)": 5.09}, "dipole_e_Å": 0.02}]}, "structures": {"about": "Positions in Å of the reacting groups and the atoms that hold them, with the vacuum along +z. The minima and saddles are r²SCAN+rVV10's. The slab is periodic in its plane, so two bonded atoms may be printed a cell apart.", "the path's start": "Si64 3.71 3.40 13.58; O69 3.38 4.89 14.13; Si82 3.23 5.15 15.75; N85 2.43 6.65 15.84; O111 4.66 5.25 16.52; O116 2.36 3.97 16.47; O119 3.11 1.88 18.09; H120 2.83 2.56 17.44; H121 3.10 2.34 18.93", "saddle 1": "Si64 3.73 3.41 13.61; O69 3.36 4.87 14.16; Si82 3.25 5.14 15.82; N85 2.38 6.62 15.84; O111 4.82 5.17 16.29; O116 2.30 3.86 16.31; O119 3.17 5.14 18.14; H120 2.38 4.08 17.31; H121 2.75 5.72 18.78", "saddle 2": "Si64 3.64 3.50 13.58; O69 3.09 4.86 14.12; Si82 3.06 5.64 16.94; N85 2.21 6.87 16.14; O111 4.70 5.61 16.76; O116 2.53 4.13 16.61; O119 2.70 5.99 18.51; H120 2.86 3.99 15.68; H121 3.10 5.43 19.17", "the path's end": "Si64 3.64 3.44 13.54; O69 3.15 4.96 13.83; Si82 3.12 5.41 16.77; N85 2.34 6.76 16.04; O111 4.68 5.15 16.34; O116 2.36 4.00 16.59; O119 3.13 5.92 18.34; H120 2.68 5.38 13.09; H121 3.24 5.23 19.01"}, "run_times": ["search for the lowest product with the learned potential PET-MAD and D3(BJ), 2 runs (118 to 121 atoms): 735 to 913 s each on 16 vCPUs (AMD EPYC, Intel Xeon).", "r²SCAN+rVV10 relaxation in VASP, with the learned potential PET-MAD choosing the steps, 14 runs (115 to 121 atoms): 212 to 4,777 s each on 32 vCPUs (AMD EPYC, Intel Xeon).", "r²SCAN+rVV10 single point in VASP, after a rough start in RPBE, 26 runs (115 to 121 atoms): 172 to 409 s each on 32 vCPUs (AMD EPYC, Intel Xeon).", "r²SCAN+rVV10 relaxation of a molecule in VASP, with the learned potential PET-MAD choosing the steps (3 atoms): 79 s on 8 vCPUs (AMD EPYC).", "r²SCAN+rVV10 single point of a molecule in VASP, after a rough start in RPBE (3 atoms): 91 s on 8 vCPUs (AMD EPYC).", "relaxations with the learned potential PET-MAD and D3(BJ) (118 atoms): 545 s on 8 vCPUs (AMD EPYC).", "search for the step's paths with the learned potential PET-MAD and D3(BJ) (121 atoms): 7,618 s on 16 vCPUs (Intel Xeon).", "starts for a second search with the learned potential PET-MAD and D3(BJ) (121 atoms): 344 s on 8 vCPUs (AMD EPYC).", "searches for saddles and their ends with a learned potential, and not DFT (121 atoms): 125 s on one shared H100.", "single points on a second search's paths with the learned potential PET-MAD and D3(BJ) (121 atoms): 69 s on 4 vCPUs (AMD EPYC).", "r²SCAN+rVV10 search for saddles and their ends in VASP, with the learned potential PET-MAD choosing the steps (121 atoms): 4,680 s on 32 vCPUs (AMD EPYC).", "first guesses at the step's saddles with the learned potential PET-MAD and D3(BJ) (121 atoms): 496 s on 16 vCPUs (AMD EPYC).", "relaxations with a learned potential, and not DFT (121 atoms): 73 s on one shared H100.", "checks of the proposed structures with the learned potential PET-MAD and D3(BJ) (121 atoms): 40 s on 8 vCPUs (Intel Xeon).", "rev-vdW-DF2 single point in VASP, after a rough start in RPBE, 9 runs (118 to 121 atoms): 140 to 272 s each on 16 vCPUs (AMD EPYC, Intel Xeon).", "RPBE single point in VASP, after a rough start in RPBE, 9 runs (118 to 121 atoms): 104 to 178 s each on 16 vCPUs (AMD EPYC, Intel Xeon).", "HSE06-D3(BJ) single point in VASP, after a rough start in RPBE, 9 runs (118 to 121 atoms): 266 to 502 s each on 32 vCPUs (AMD EPYC, Intel Xeon).", "rev-vdW-DF2 single point of a molecule in VASP, after a rough start in RPBE (3 atoms): 38 s on 8 vCPUs (Intel Xeon).", "RPBE single point of a molecule in VASP, after a rough start in RPBE (3 atoms): 19 s on 8 vCPUs (Intel Xeon).", "HSE06-D3(BJ) single point of a molecule in VASP, after a rough start in RPBE (3 atoms): 25 s on 8 vCPUs (Intel Xeon).", "r²SCAN+rVV10 force constants by finite differences in VASP, 10 runs (118 to 121 atoms): 2,383 to 7,512 s each on 32 vCPUs (AMD EPYC, Intel Xeon).", "r²SCAN+rVV10 force constants by finite differences in VASP (3 atoms): 425 s on 8 vCPUs (Intel Xeon).", "r²SCAN+rVV10 search for a saddle and its ends in VASP, with the learned potential PET-MAD choosing the steps, 2 runs (121 atoms): 1,405 to 3,385 s each on 32 vCPUs (AMD EPYC, Intel Xeon).", "r²SCAN+rVV10 chain of points between two minima in VASP, with the learned potential PET-MAD choosing the steps (121 atoms): 2,521 s on 32 vCPUs (Intel Xeon)."]}